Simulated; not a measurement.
{"formula": "CrSb2", "space_group": "Pnnm", "property": "relaxed structure and ground state", "method": {"name": "r²SCAN+D3", "program": "dft", "in_general": "The crystal is relaxed with density functional theory in a plane-wave PAW code, using r²SCAN+D3, with spin. That is r²SCAN, a meta-GGA functional, with the D3(BJ) correction for dispersion forces. DFT starts from a learned potential's guess (PET-MAD or PET-OMat) where that lies near the starting structure, and from the starting structure too where the guess goes far. A few collinear magnetic orders are tried wherever a moment survives, and the relaxation keeps the starting symmetry unless such an order lowers it. All this is at 0 K, for perfectly ordered crystals, without zero-point energy, spin–orbit coupling or a Hubbard U. D3 adds an attraction between pairs of atoms, whose strength goes by their elements and their numbers of neighbours. It is used with Becke–Johnson damping and without its three-body term. D4 has one, but its pair terms differ too, since they depend on charges and have other fitted numbers. In the binding between layers, chains or molecules, that difference outweighed the triples in about half of 38 crystals that we compared. For some elements the pairs' strength can change abruptly with the number of neighbours, which put steps of up to 75 meV per atom in the energies of their measured crystals as we scaled the cells. Such steps turned up with Cr, Mn, Fe, Co, Ni, Ge, Mo, Tc, Ru, Pd, In, Sn, W, Re, Tl and Pb, though seldom with some of them.", "caveats": ["In our tests, without D3, r²SCAN made most magnetic metals' net moments too large, a few by over half. A weak moment can be several times too large, and even a large one may not be real.", "r²SCAN puts the magnetic metals Cr, Fe and Co too low in energy beside many of their compounds, so one that has been made can seem unstable, most of all where that element is among its competing phases. In our tests, the formation energies of CoSb, Co₂P, Zr₂Co, HfCo₂, FeGe, FeSi and Cr₃Si lay about 0.1 to 0.2 eV per atom above measured ones, but those of Pt's alloys with Cr or Fe (CrPt₃, FePt, FePt₃ and Fe₃Pt) lay about as far below."]}, "notes": ["r²SCAN puts the magnetic metals Cr, Fe and Co too low in energy beside many of their compounds, so one that has been made can seem unstable, most of all where that element is among its competing phases. In our tests, the formation energies of CoSb, Co₂P, Zr₂Co, HfCo₂, FeGe, FeSi and Cr₃Si lay about 0.1 to 0.2 eV per atom above measured ones, but those of Pt's alloys with Cr or Fe (CrPt₃, FePt, FePt₃ and Fe₃Pt) lay about as far below.", "In our tests, without D3, r²SCAN made most magnetic metals' net moments too large, a few by over half. A weak moment can be several times too large, and even a large one may not be real.", "The dispersion term of r²SCAN+D3 can change abruptly with an atom's number of neighbours. As we scaled measured crystals' cells, this put steps of up to 53 meV per atom in the energies of some with Cr. We didn't check this crystal or its elements' references for such a step. One could make its cell and energy wrong."], "caution": "Some of these results are doubtful; see the notes after them.", "structure": {"cell": {"a": 6.037, "b": 6.893, "c": 3.289}, "sites": [["Cr", "2a", 0, 0, 0], ["Sb", "4g", 0.1773, 0.3643, 0]], "relaxed_in": "r²SCAN+D3", "starting_structure": "a measured one from the Crystallography Open Database", "before_relaxation": {"space_group": "Pnnm", "cell": {"a": 6.027, "b": 6.874, "c": 3.272}, "sites": [["Cr", "2a", 0, 0, 0], ["Sb", "4g", 0.1764, 0.3638, 0]]}}, "values": {"volume_Å3_per_atom": 22.81, "density_g_per_cm3": 7.17, "formation_energy_eV_per_atom": -0.131, "band_gap_eV": 0.0, "magnetic_order": "antiferromagnetic", "net_spin_moment_μB_per_formula_unit": 0.0, "largest_atomic_spin_moment_μB": 3.01}, "measured": ["Measured at an unlisted temperature: a = 6.027 Å, b = 6.874 Å and c = 3.272 Å (Acta Chemica Scandinavica A 33, 469, 1979; COD 9012573). The relaxed volume is 1.0% larger. In the measured cell, the relaxed fractional coordinates put every atom within 0.01 Å of its measured place."], "notes_on_the_results": {"notes": ["Relaxed CrSb₂: space group Pnnm, 6 atoms in the primitive cell, 22.81 Å³ per atom, 7.17 g/cm³", "Neighbours: Cr has 6 Sb (4 at 2.72 and 2 at 2.73 Å) and 2 Cr at 3.29 Å. Sb has 3 Cr (2 at 2.72 and 1 at 2.73 Å) and 1 Sb at 2.84 Å.", "Formation energy: −0.131 eV per atom, from antiferromagnetic bcc Cr (space group Im-3m) and rhombohedral Sb (space group R-3m).", "D3's coefficients for Cr aren't steady in this crystal. As its lengths go from 85% to 102%, their change moves D3's energy by 66 meV per atom, by the program s-dftd3. In our tests of HSE06+D3, crystals in which it moved by over 8 meV per atom typically came out 2% larger in volume than in r²SCAN+rVV10, and others 3% smaller. So this cell and its energy may be false.", "Magnetism: antiferromagnetic, with no net moment. Spins are opposed in all of the Cr–Cr pairs at 3.29 Å. The spins form alternating (011) layers, 3.0 Å apart. The moments within atomic spheres, whose radii are about 0.4 of each atom's shortest bond and so grow with it, are Cr ±3.01, Sb ±0.06 μB.", "This is the lowest state found from 14 collinear starts. On the structure relaxed from parallel spins, rougher runs with fewer k-points give the states these energies in meV per Cr, by the share of Cr–Cr pairs that are opposed: this order (all at 3.39 Å, none at 6.01 Å and all at 6.89 Å), −70; all at 3.39 Å, none at 6.01 Å and 5/6 at 6.89 Å, −63; all at 3.39 Å, half at 6.01 Å and 2/3 at 6.89 Å, −61; all at 3.39 Å, all at 6.01 Å and 1/3 at 6.89 Å, −60; parallel, 0. With each relaxed and with the full k-points, this state lies 89 meV per Cr below parallel spins. The list leaves out further states, from −58 up.", "This order strains the crystal by up to 0.3% and shifts atoms by up to 0.02 Å, which is averaged out in the structure above.", "Band gap (r²SCAN+D3): none, as the valence and conduction bands overlap, by at least 0.33 eV. The density of states at the Fermi level, averaged over about 0.1 eV, is 0.22 per eV per atom."], "on_the_method": {"caveats": ["D3's coefficients for Cr aren't steady in this crystal. As its lengths go from 85% to 102%, their change moves D3's energy by 66 meV per atom, by the program s-dftd3. In our tests of HSE06+D3, crystals in which it moved by over 8 meV per atom typically came out 2% larger in volume than in r²SCAN+rVV10, and others 3% smaller. So this cell and its energy may be false.", "D3's coefficients change steeply with this crystal's size, which may have given it a false cell, energy, modulus or magnetic order."]}}, "run_times": {"this_calculation": ["r²SCAN+D3 single point, 15 runs (spin-polarised): from 15 s (6 atoms, 240 k-points, light settings) to 2.9 min (12 atoms, 128 k-points, light settings) on 4 vCPUs, summing to 13 min.", "r²SCAN+D3 single point, 12 runs (spin-polarised): from 7 s (12 atoms, 108 k-points, light settings) to 80 s (24 atoms, 160 k-points) on 16 vCPUs, summing to 6.5 min.", "r²SCAN+D3 relaxation, 5 runs (spin-polarised): from 43 s (6 atoms, 270 k-points, 7 steps) to 4.5 min (24 atoms, 81 k-points, 7 steps) on 16 vCPUs, summing to 10 min.", "r²SCAN+D3 single point with band energies, 3 runs (12 atoms, 320 k-points, spin-polarised): from 20 s (bands at 11 k-points) to 70 s (bands at 260 k-points) on 16 vCPUs, summing to 2.1 min.", "s-dftd3, D3 dispersion energies at several volumes (6 atoms): 1 s on 4 vCPUs (Intel Xeon).", "Together these used 5.9 vCPU-hours."]}}